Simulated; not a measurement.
{"formula": "ZnO", "space_group": "P6_3mc", "property": "the elastic constants, and the bulk, shear and Young's moduli", "method": {"name": "small strains, starting from the crystal as relaxed in LDA", "program": "our DFT code", "run_in": "LDA", "as_run": ["Our DFT code strained the relaxed crystal, in LDA."], "in_general": "The cell is strained slightly along each independent direction, its atoms are relaxed, and the elastic constants are read from the stresses, in the ground state's own method and magnetic order. The moduli are Hill's means for a dense polycrystal at 0 K. They say how a perfect crystal gives at first, and nothing of when it yields or breaks. Our DFT code, VASP or ABINIT gives the forces and stresses, and our own scripts fit the constants to them. Outside our DFT code they also relax the atoms, and they correct VASP's stress for its cutoff."}, "notes": ["Our DFT code strained the relaxed crystal, in LDA."], "values": {"bulk_modulus_in_GPa": 162, "shear_modulus_in_GPa": 43, "Young's_modulus_in_GPa": 118}, "structure": {"cell": {"a": 3.187, "c": 5.152}, "sites": [["Zn", "2b", "1/3", "2/3", 0], ["O", "2b", "1/3", "2/3", 0.3784]], "relaxed_in": "LDA", "starting_structure": "a measured one from the Crystallography Open Database"}, "notes_on_the_results": {"notes": ["Elastic constants in GPa (atoms relaxed under strains of about 1%, x along a and y in the plane of a and b): C₁₁ = 222, C₁₂ = 139, C₁₃ = 124, C₃₃ = 239, C₄₄ = 37.9.", "A polycrystal, by Hill's mean: bulk modulus 162 GPa, shear modulus 42.8 GPa, Young's modulus 118 GPa, Poisson's ratio 0.38."]}, "run_times": {"this_calculation": ["Our DFT code, LDA relaxation in a fixed cell for the elastic constants, 4 runs (4 atoms, 1,352 k-points): from 13 s (4 steps) to 64 s (3 steps) on 4 vCPUs (Intel Xeon), summing to 2.8 min."]}}